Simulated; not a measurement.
{"material": "amorphous Sm₀.₉Sr₀.₁O₀.₈₈N₀.₃₈ on GaN", "family": "amorphous insulators on GaN and silicon carbide", "design": {"channel": "GaN", "host": "Sm", "guest": "Sr", "share": 0.1, "nitrogen": 0.3}, "what": "one periodic stack of partly crystallised Sm₀.₉Sr₀.₁O₀.₈₈N₀.₃₈ and GaN(0001), with two interfaces", "formula": "Ga120Sm42Sr5H18N140O47", "method": "Quenched from the melt with the learned potential PET-MAD, and partly relaxed in r²SCAN (our DFT code) with the channel's inner planes held. The barriers use this stack's line-up, HSE06 edges for the channel, and dielectric-dependent PBE0 edges for the vibrating glass. The channel is two mirrored halves, whose backs are capped with hydrogen and face each other across a gap.", "check_against_measurements": {"summary": "Barriers for holes were compared with 18 photoemission values from three groups, mostly of simple oxides on GaN. A change of insulator within one group's values was 0.63 eV off, against 1.03 eV for predicting no change, but among the metal oxides alone it was hardly better than predicting no change. Barriers for electrons failed the same check (1.6 eV off, no better than no change), and oxynitrides, the interface's own dipole and the other properties are unchecked.", "properties": {"barrier for holes": {"bar": "missed, with an error in a change of 0.63 eV, where 0.5 was allowed and predicting no change gives 1.03", "least_change_taken_as_resolved": "0.65 eV"}}, "failed": {"barrier for electrons": "an error in a change of 1.63 eV, against a bar of 0.50 and 1.60 for predicting no change"}}, "known_limit": "Against 12 measured cases on GaN and SiC, ten of this method's conduction edges were within about 0.8 eV, as often high as low. MgO's was about 3 eV too low, and that of an oxide of Al and Ti 1.5 eV too high. So a change in the barrier for electrons between insulators was no better than predicting none. Where our DFT code holds a lanthanide's 4f shell in the core, it uses pslibrary's PAW files with an added f projector. That projector was set by agreement with VASP, so a repeat in VASP isn't wholly independent.", "caveats": ["The learned potential treated Sm as Y. DFT has Sm with its 4f shell in the core, so the edges leave out any 4f levels.", "By our own rule, a cell is partly crystallised if its cations' strongest Bragg peak is over half a perfect crystal's. Glassy ones have 0.15 to 0.4 of it, and some lie between.", "The hybrid's gaps of these glasses can miss those of real films by about 2 eV either way. Silica's is 9.9 eV against a measured 8.9 (Afanas'ev and Stesmans, 2000), and MgO's barriers on GaN are 2.3 eV for holes and 0.1 for electrons, against a measured 1.2 and 2.8 (Supardan and colleagues, 2019)."], "caution": "Some of these results are doubtful; see the notes after them.", "quench_ps": 13.8, "partly_crystallised": true, "strongest_bragg_peak_of_the_cations": 0.765, "barriers_ev": {"electrons": 0.4, "holes": -0.413}, "r2scan_gap_at_one_k_point_ev": 1.57, "largest_force_left_ev_angstrom": 0.351, "structure_from_learned_potential": {"lattice_angstrom": [[9.567, 5.524, 0.0], [-9.567, 5.524, 0.0], [0.0, 0.0, 48.216]], "sites_fractional": [["Ga", 0.9842, 0.4924, 0.5858], ["Ga", 0.1749, 0.8285, 0.5856], ["Ga", 0.9996, 0.0054, 0.5761], ["Ga", 0.1683, 0.3453, 0.5837], ["Ga", 0.3291, 0.6688, 0.5743], ["Ga", 0.3157, 0.1561, 0.586], ["Ga", 0.5061, 0.4957, 0.583], ["Ga", 0.6549, 0.8271, 0.5821], ["Ga", 0.5041, 0.0169, 0.5853], ["Ga", 0.6674, 0.3306, 0.575], ["Ga", 0.8372, 0.678, 0.5828], ["Ga", 0.8436, 0.1626, 0.5844], ["N", 0.1549, 0.656, 0.5683], ["N", 0.3314, 0.0007, 0.5698], ["N", 0.1649, 0.177, 0.5683], ["N", 0.3414, 0.5043, 0.5691], ["N", 0.4956, 0.8414, 0.5689], ["N", 0.4921, 0.3225, 0.5696], ["N", 0.6655, 0.6661, 0.569], ["N", 0.8245, 0.9897, 0.5674], ["N", 0.678, 0.1682, 0.5681], ["N", 0.829, 0.507, 0.5682], ["N", 0.0094, 0.8389, 0.5694], ["N", 0.9998, 0.336, 0.5695], ["Ga", 0.1626, 0.6653, 0.5277], ["Ga", 0.3331, 0.0001, 0.5294], ["Ga", 0.1684, 0.1695, 0.5277], ["Ga", 0.334, 0.4985, 0.5277], ["Ga", 0.5012, 0.8366, 0.5277], ["Ga", 0.4971, 0.3312, 0.5281], ["Ga", 0.6669, 0.6666, 0.5284], ["Ga", 0.8313, 0.9992, 0.5272], ["Ga", 0.6681, 0.1646, 0.5276], ["Ga", 0.8349, 0.5024, 0.5276], ["Ga", 0.0019, 0.8331, 0.5281], ["Ga", 0.9998, 0.3339, 0.5291], ["N", 0.0, 0.5, 0.5148], ["N", 0.1667, 0.8333, 0.5148], ["N", 0.0, 0.0, 0.5148], ["N", 0.1667, 0.3333, 0.5148], ["N", 0.3333, 0.6667, 0.5148], ["N", 0.3333, 0.1667, 0.5148], ["N", 0.5, 0.5, 0.5148], ["N", 0.6667, 0.8333, 0.5148], ["N", 0.5, 0.0, 0.5148], ["N", 0.6667, 0.3333, 0.5148], ["N", 0.8333, 0.6667, 0.5148], ["N", 0.8333, 0.1667, 0.5148], ["Ga", 0.0, 0.5, 0.4742], ["Ga", 0.1667, 0.8333, 0.4742], ["Ga", 0.0, 0.0, 0.4742], ["Ga", 0.1667, 0.3333, 0.4742], ["Ga", 0.3333, 0.6667, 0.4742], ["Ga", 0.3333, 0.1667, 0.4742], ["Ga", 0.5, 0.5, 0.4742], ["Ga", 0.6667, 0.8333, 0.4742], ["Ga", 0.5, 0.0, 0.4742], ["Ga", 0.6667, 0.3333, 0.4742], ["Ga", 0.8333, 0.6667, 0.4742], ["Ga", 0.8333, 0.1667, 0.4742], ["N", 0.1667, 0.6667, 0.4609], ["N", 0.3333, 1.0, 0.4609], ["N", 0.1667, 0.1667, 0.4609], ["N", 0.3333, 0.5, 0.4609], ["N", 0.5, 0.8333, 0.4609], ["N", 0.5, 0.3333, 0.4609], ["N", 0.6667, 0.6667, 0.4609], ["N", 0.8333, 1.0, 0.4609], ["N", 0.6667, 0.1667, 0.4609], ["N", 0.8333, 0.5, 0.4609], ["N", 0.0, 0.8333, 0.4609], ["N", 1.0, 0.3333, 0.4609], ["Ga", 0.1667, 0.6667, 0.4203], ["Ga", 0.3333, 1.0, 0.4203], ["Ga", 0.1667, 0.1667, 0.4203], ["Ga", 0.3333, 0.5, 0.4203], ["Ga", 0.5, 0.8333, 0.4203], ["Ga", 0.5, 0.3333, 0.4203], ["Ga", 0.6667, 0.6667, 0.4203], ["Ga", 0.8333, 1.0, 0.4203], ["Ga", 0.6667, 0.1667, 0.4203], ["Ga", 0.8333, 0.5, 0.4203], ["Ga", 0.0, 0.8333, 0.4203], ["Ga", 1.0, 0.3333, 0.4203], ["N", 0.0, 0.5, 0.407], ["N", 0.1667, 0.8333, 0.407], ["N", 0.0, 0.0, 0.407], ["N", 0.1667, 0.3333, 0.407], ["N", 0.3333, 0.6667, 0.407], ["N", 0.3333, 0.1667, 0.407], ["N", 0.5, 0.5, 0.407], ["N", 0.6667, 0.8333, 0.407], ["N", 0.5, 0.0, 0.407], ["N", 0.6667, 0.3333, 0.407], ["N", 0.8333, 0.6667, 0.407], ["N", 0.8333, 0.1667, 0.407], ["Ga", 0.0, 0.5, 0.3665], ["Ga", 0.1667, 0.8333, 0.3665], ["Ga", 0.0, 0.0, 0.3665], ["Ga", 0.1667, 0.3333, 0.3665], ["Ga", 0.3333, 0.6667, 0.3665], ["Ga", 0.3333, 0.1667, 0.3665], ["Ga", 0.5, 0.5, 0.3665], ["Ga", 0.6667, 0.8333, 0.3665], ["Ga", 0.5, 0.0, 0.3665], ["Ga", 0.6667, 0.3333, 0.3665], ["Ga", 0.8333, 0.6667, 0.3665], ["Ga", 0.8333, 0.1667, 0.3665], ["N", 0.1667, 0.6667, 0.3532], ["N", 0.3333, 1.0, 0.3532], ["N", 0.1667, 0.1667, 0.3532], ["N", 0.3333, 0.5, 0.3532], ["N", 0.5, 0.8333, 0.3532], ["N", 0.5, 0.3333, 0.3532], ["N", 0.6667, 0.6667, 0.3532], ["N", 0.8333, 1.0, 0.3532], ["N", 0.6667, 0.1667, 0.3532], ["N", 0.8333, 0.5, 0.3532], ["N", 0.0, 0.8333, 0.3532], ["N", 1.0, 0.3333, 0.3532], ["H", 0.3333, 1.0, 0.332], ["H", 0.1667, 0.1667, 0.332], ["H", 0.3333, 0.5, 0.332], ["H", 0.5, 0.8333, 0.332], ["H", 0.6667, 0.6667, 0.332], ["H", 0.6667, 0.1667, 0.332], ["H", 0.8333, 0.5, 0.332], ["H", 0.0, 0.8333, 0.332], ["H", 1.0, 0.3333, 0.332], ["Ga", 0.0079, 0.496, 0.0041], ["Ga", 0.1547, 0.8195, 0.996], ["Ga", 0.0116, 0.0091, 0.9979], ["Ga", 0.1635, 0.3507, 0.9976], ["Ga", 0.3443, 0.6764, 0.9988], ["Ga", 0.3346, 0.1649, 0.0083], ["Ga", 0.4853, 0.4834, 0.9994], ["Ga", 0.6837, 0.8172, 0.9967], ["Ga", 0.4952, 0.003, 0.999], ["Ga", 0.6778, 0.3407, 1.0], ["Ga", 0.8266, 0.673, 0.999], ["Ga", 0.8264, 0.1543, 0.0006], ["N", 0.1733, 0.6674, 0.0132], ["N", 0.3215, 0.9894, 0.0137], ["N", 0.1714, 0.1801, 0.0123], ["N", 0.3315, 0.5045, 0.0132], ["N", 0.5152, 0.8416, 0.0107], ["N", 0.5055, 0.3293, 0.0145], ["N", 0.6519, 0.6475, 0.0152], ["N", 0.8382, 0.9925, 0.0124], ["N", 0.6652, 0.1672, 0.0127], ["N", 0.844, 0.5107, 0.0129], ["N", 0.0009, 0.8373, 0.0122], ["N", 0.9909, 0.3233, 0.0151], ["Ga", 0.1689, 0.6682, 0.0539], ["Ga", 0.3317, 0.996, 0.0544], ["Ga", 0.1644, 0.1683, 0.054], ["Ga", 0.3334, 0.501, 0.0535], ["Ga", 0.5034, 0.8345, 0.0523], ["Ga", 0.5029, 0.3357, 0.055], ["Ga", 0.6648, 0.665, 0.0543], ["Ga", 0.8333, 0.9977, 0.0532], ["Ga", 0.6665, 0.1668, 0.0535], ["Ga", 0.8345, 0.5023, 0.0539], ["Ga", 0.0007, 0.834, 0.0528], ["Ga", 0.999, 0.3314, 0.0549], ["N", 0.0, 0.5, 0.0671], ["N", 0.1667, 0.8333, 0.0671], ["N", 0.0, 0.0, 0.0671], ["N", 0.1667, 0.3333, 0.0671], ["N", 0.3333, 0.6667, 0.0671], ["N", 0.3333, 0.1667, 0.0671], ["N", 0.5, 0.5, 0.0671], ["N", 0.6667, 0.8333, 0.0671], ["N", 0.5, 0.0, 0.0671], ["N", 0.6667, 0.3333, 0.0671], ["N", 0.8333, 0.6667, 0.0671], ["N", 0.8333, 0.1667, 0.0671], ["Ga", 0.0, 0.5, 0.1077], ["Ga", 0.1667, 0.8333, 0.1077], ["Ga", 0.0, 0.0, 0.1077], ["Ga", 0.1667, 0.3333, 0.1077], ["Ga", 0.3333, 0.6667, 0.1077], ["Ga", 0.3333, 0.1667, 0.1077], ["Ga", 0.5, 0.5, 0.1077], ["Ga", 0.6667, 0.8333, 0.1077], ["Ga", 0.5, 0.0, 0.1077], ["Ga", 0.6667, 0.3333, 0.1077], ["Ga", 0.8333, 0.6667, 0.1077], ["Ga", 0.8333, 0.1667, 0.1077], ["N", 0.1667, 0.6667, 0.121], ["N", 0.3333, 1.0, 0.121], ["N", 0.1667, 0.1667, 0.121], ["N", 0.3333, 0.5, 0.121], ["N", 0.5, 0.8333, 0.121], ["N", 0.5, 0.3333, 0.121], ["N", 0.6667, 0.6667, 0.121], ["N", 0.8333, 1.0, 0.121], ["N", 0.6667, 0.1667, 0.121], ["N", 0.8333, 0.5, 0.121], ["N", 0.0, 0.8333, 0.121], ["N", 1.0, 0.3333, 0.121], ["Ga", 0.1667, 0.6667, 0.1616], ["Ga", 0.3333, 1.0, 0.1616], ["Ga", 0.1667, 0.1667, 0.1616], ["Ga", 0.3333, 0.5, 0.1616], ["Ga", 0.5, 0.8333, 0.1616], ["Ga", 0.5, 0.3333, 0.1616], ["Ga", 0.6667, 0.6667, 0.1616], ["Ga", 0.8333, 1.0, 0.1616], ["Ga", 0.6667, 0.1667, 0.1616], ["Ga", 0.8333, 0.5, 0.1616], ["Ga", 0.0, 0.8333, 0.1616], ["Ga", 1.0, 0.3333, 0.1616], ["N", 0.0, 0.5, 0.1749], ["N", 0.1667, 0.8333, 0.1749], ["N", 0.0, 0.0, 0.1749], ["N", 0.1667, 0.3333, 0.1749], ["N", 0.3333, 0.6667, 0.1749], ["N", 0.3333, 0.1667, 0.1749], ["N", 0.5, 0.5, 0.1749], ["N", 0.6667, 0.8333, 0.1749], ["N", 0.5, 0.0, 0.1749], ["N", 0.6667, 0.3333, 0.1749], ["N", 0.8333, 0.6667, 0.1749], ["N", 0.8333, 0.1667, 0.1749], ["Ga", 0.0, 0.5, 0.2155], ["Ga", 0.1667, 0.8333, 0.2155], ["Ga", 0.0, 0.0, 0.2155], ["Ga", 0.1667, 0.3333, 0.2155], ["Ga", 0.3333, 0.6667, 0.2155], ["Ga", 0.3333, 0.1667, 0.2155], ["Ga", 0.5, 0.5, 0.2155], ["Ga", 0.6667, 0.8333, 0.2155], ["Ga", 0.5, 0.0, 0.2155], ["Ga", 0.6667, 0.3333, 0.2155], ["Ga", 0.8333, 0.6667, 0.2155], ["Ga", 0.8333, 0.1667, 0.2155], ["N", 0.1667, 0.6667, 0.2287], ["N", 0.3333, 1.0, 0.2287], ["N", 0.1667, 0.1667, 0.2287], ["N", 0.3333, 0.5, 0.2287], ["N", 0.5, 0.8333, 0.2287], ["N", 0.5, 0.3333, 0.2287], ["N", 0.6667, 0.6667, 0.2287], ["N", 0.8333, 1.0, 0.2287], ["N", 0.6667, 0.1667, 0.2287], ["N", 0.8333, 0.5, 0.2287], ["N", 0.0, 0.8333, 0.2287], ["N", 1.0, 0.3333, 0.2287], ["H", 0.3333, 1.0, 0.2499], ["H", 0.1667, 0.1667, 0.2499], ["H", 0.3333, 0.5, 0.2499], ["H", 0.5, 0.8333, 0.2499], ["H", 0.6667, 0.6667, 0.2499], ["H", 0.6667, 0.1667, 0.2499], ["H", 0.8333, 0.5, 0.2499], ["H", 0.0, 0.8333, 0.2499], ["H", 1.0, 0.3333, 0.2499], ["Sm", 0.1206, 0.6102, 0.78], ["O", 0.0614, 0.8899, 0.6714], ["Sr", 0.7576, 0.895, 0.7642], ["O", 0.8055, 0.906, 0.6703], ["O", 0.5293, 0.5809, 0.9094], ["Sm", 0.8229, 0.2561, 0.7584], ["Sm", 0.1943, 0.7283, 0.8598], ["O", 0.3742, 0.7092, 0.9604], ["O", 0.9194, 0.3347, 0.9124], ["O", 0.8575, 0.7286, 0.6205], ["O", 0.6686, 0.2497, 0.8548], ["O", 0.0717, 0.0563, 0.9591], ["Sm", 0.4189, 0.6369, 0.824], ["O", 0.3461, 0.4696, 0.7908], ["O", 0.4537, 0.5469, 0.6718], ["Sm", 0.0022, 0.2146, 0.9393], ["Sm", 0.8917, 0.1042, 0.7025], ["O", 0.2208, 0.8511, 0.7846], ["O", 0.4201, 0.888, 0.7345], ["O", 0.0797, 0.8483, 0.8497], ["O", 0.452, 0.0344, 0.9632], ["O", 0.7648, 0.1898, 0.6737], ["Sm", 0.9646, 0.8327, 0.9388], ["Sm", 0.2153, 0.0965, 0.7004], ["N", 0.6974, 0.5493, 0.8556], ["Sm", 0.3283, 0.3362, 0.6459], ["O", 0.6035, 0.796, 0.6197], ["Sm", 0.3661, 0.2672, 0.7678], ["O", 0.3531, 0.3989, 0.7307], ["N", 0.8966, 0.1245, 0.6202], ["O", 0.4319, 0.2658, 0.678], ["Sm", 0.6438, 0.5123, 0.9419], ["Sm", 0.2559, 0.0154, 0.8199], ["Sm", 0.6752, 0.0033, 0.6425], ["O", 0.9812, 0.2429, 0.846], ["Sm", 0.3112, 0.1974, 0.9387], ["O", 0.3804, 0.9335, 0.8485], ["Sm", 0.557, 0.3229, 0.8243], ["N", 0.2041, 0.277, 0.909], ["N", 0.9784, 0.9878, 0.7276], ["Sm", 0.4385, 0.6081, 0.7546], ["N", 0.2031, 0.7895, 0.6227], ["Sm", 0.5411, 0.036, 0.7029], ["N", 0.2857, 0.4595, 0.8532], ["N", 0.7694, 0.7391, 0.9655], ["Sm", 0.3357, 0.5257, 0.9377], ["O", 0.8774, 0.7805, 0.7888], ["O", 0.5316, 0.301, 0.9101], ["Sm", 0.181, 0.4281, 0.7074], ["Sm", 0.2143, 0.7604, 0.7123], ["Sm", 0.9967, 0.3308, 0.6442], ["N", 0.541, 0.0846, 0.6222], ["Sm", 0.4049, 0.3926, 0.8788], ["O", 0.4989, 0.8886, 0.6714], ["Sm", 0.3286, 0.994, 0.6437], ["O", 0.9117, 0.9021, 0.898], ["O", 0.7215, 0.1511, 0.7986], ["N", 0.6559, 0.6582, 0.7358], ["O", 0.9747, 0.5139, 0.8588], ["N", 0.1121, 0.7632, 0.9579], ["Sm", 0.8788, 0.7861, 0.7031], ["O", 0.8562, 0.5974, 0.918], ["Sm", 0.1159, 0.0451, 0.8796], ["Sm", 0.7794, 0.4412, 0.8829], ["Sm", 0.5475, 0.4721, 0.7025], ["O", 0.7164, 0.3831, 0.9629], ["Sm", 0.6668, 0.6711, 0.6456], ["O", 0.8153, 0.1234, 0.9631], ["Sm", 0.8785, 0.3395, 0.8236], ["O", 0.5058, 0.9802, 0.9062], ["O", 0.2006, 0.4115, 0.6211], ["N", 0.9147, 0.4575, 0.6229], ["Sm", 0.4509, 0.9539, 0.7756], ["O", 0.287, 0.0855, 0.7413], ["N", 0.1143, 0.4159, 0.9628], ["O", 0.3214, 0.9743, 0.69], ["O", 0.7187, 0.0628, 0.7347], ["O", 0.1942, 0.6282, 0.9054], ["N", 0.3433, 0.1954, 0.8529], ["Sm", 0.4503, 0.1032, 0.8808], ["Sr", 0.3405, 0.6747, 0.6461], ["Sm", 0.1597, 0.3042, 0.8137], ["N", 0.7695, 0.564, 0.6783], ["Sm", 0.0199, 0.5442, 0.9371], ["O", 0.6012, 0.7822, 0.8508], ["Sm", 0.7687, 0.5717, 0.7624], ["O", 0.8985, 0.5314, 0.7993], ["N", 0.107, 0.2229, 0.6757], ["Sm", 0.0836, 0.9321, 0.762], ["Sr", 0.6347, 0.0067, 0.8415], ["O", 0.2434, 0.0082, 0.9087], ["N", 0.9967, 0.6881, 0.7328], ["O", 0.0198, 0.369, 0.789], ["O", 0.2271, 0.6531, 0.821], ["Sm", 0.0086, 0.0203, 0.6434], ["Sm", 0.698, 0.7263, 0.8816], ["O", 0.5116, 0.7919, 0.7863], ["Sm", 0.8956, 0.4816, 0.7054], ["N", 0.4237, 0.4097, 0.9621], ["Sm", 0.3343, 0.8564, 0.9353], ["O", 0.5806, 0.4326, 0.7868], ["Sr", 0.6648, 0.1735, 0.9369], ["N", 0.2404, 0.1245, 0.6233], ["O", 0.5318, 0.4748, 0.6208], ["N", 0.1148, 0.5668, 0.6815], ["N", 0.1697, 0.1259, 0.7936], ["O", 0.9703, 0.3216, 0.7226], ["Sm", 0.9982, 0.668, 0.6449], ["O", 0.4484, 0.1404, 0.796], ["Sm", 0.8882, 0.6826, 0.8268], ["Sm", 0.0941, 0.3968, 0.8784], ["Sr", 0.6616, 0.3294, 0.6442], ["O", 0.2384, 0.5984, 0.7414], ["O", 0.739, 0.378, 0.7389]]}, "structure_after_r2scan": {"lattice_angstrom": [[9.567, 5.524, 0.0], [-9.567, 5.524, 0.0], [0.0, 0.0, 48.216]], "sites_fractional": [["Ga", 0.9823, 0.4869, 0.5838], ["Ga", 0.1724, 0.8255, 0.5829], ["Ga", 0.9905, 0.0169, 0.5807], ["Ga", 0.174, 0.3478, 0.5823], ["Ga", 0.3166, 0.6819, 0.5821], ["Ga", 0.313, 0.1493, 0.5842], ["Ga", 0.5033, 0.4956, 0.5823], ["Ga", 0.6499, 0.8208, 0.5805], ["Ga", 0.5103, 0.0143, 0.5832], ["Ga", 0.665, 0.3315, 0.5744], ["Ga", 0.8402, 0.6793, 0.5823], ["Ga", 0.8425, 0.1594, 0.5821], ["N", 0.1451, 0.6524, 0.5661], ["N", 0.3342, 0.9977, 0.5689], ["N", 0.1644, 0.1763, 0.5683], ["N", 0.3422, 0.5156, 0.5703], ["N", 0.492, 0.8376, 0.5687], ["N", 0.4892, 0.321, 0.5687], ["N", 0.6668, 0.6632, 0.5686], ["N", 0.816, 0.9854, 0.5657], ["N", 0.6801, 0.172, 0.5671], ["N", 0.8278, 0.5063, 0.568], ["N", 0.0094, 0.8473, 0.5704], ["N", 0.0013, 0.3326, 0.5686], ["Ga", 0.1642, 0.6648, 0.5272], ["Ga", 0.3335, 0.9998, 0.5288], ["Ga", 0.1669, 0.1685, 0.5282], ["Ga", 0.3345, 0.5029, 0.5291], ["Ga", 0.4985, 0.8339, 0.5283], ["Ga", 0.4963, 0.3312, 0.5278], ["Ga", 0.6673, 0.6664, 0.5282], ["Ga", 0.8312, 0.9982, 0.5268], ["Ga", 0.6684, 0.1651, 0.5271], ["Ga", 0.8354, 0.503, 0.5276], ["Ga", 0.0025, 0.836, 0.5291], ["Ga", 0.0006, 0.3338, 0.5285], ["N", 0.0, 0.5, 0.5148], ["N", 0.1667, 0.8333, 0.5148], ["N", 0.0, 0.0, 0.5148], ["N", 0.1667, 0.3333, 0.5148], ["N", 0.3333, 0.6667, 0.5148], ["N", 0.3333, 0.1667, 0.5148], ["N", 0.5, 0.5, 0.5148], ["N", 0.6667, 0.8333, 0.5148], ["N", 0.5, 0.0, 0.5148], ["N", 0.6667, 0.3333, 0.5148], ["N", 0.8333, 0.6667, 0.5148], ["N", 0.8333, 0.1667, 0.5148], ["Ga", 0.0, 0.5, 0.4742], ["Ga", 0.1667, 0.8333, 0.4742], ["Ga", 0.0, 0.0, 0.4742], ["Ga", 0.1667, 0.3333, 0.4742], ["Ga", 0.3333, 0.6667, 0.4742], ["Ga", 0.3333, 0.1667, 0.4742], ["Ga", 0.5, 0.5, 0.4742], ["Ga", 0.6667, 0.8333, 0.4742], ["Ga", 0.5, 0.0, 0.4742], ["Ga", 0.6667, 0.3333, 0.4742], ["Ga", 0.8333, 0.6667, 0.4742], ["Ga", 0.8333, 0.1667, 0.4742], ["N", 0.1667, 0.6667, 0.4609], ["N", 0.3333, 1.0, 0.4609], ["N", 0.1667, 0.1667, 0.4609], ["N", 0.3333, 0.5, 0.4609], ["N", 0.5, 0.8333, 0.4609], ["N", 0.5, 0.3333, 0.4609], ["N", 0.6667, 0.6667, 0.4609], ["N", 0.8333, 1.0, 0.4609], ["N", 0.6667, 0.1667, 0.4609], ["N", 0.8333, 0.5, 0.4609], ["N", 0.0, 0.8333, 0.4609], ["N", 1.0, 0.3333, 0.4609], ["Ga", 0.1667, 0.6667, 0.4203], ["Ga", 0.3333, 1.0, 0.4203], ["Ga", 0.1667, 0.1667, 0.4203], ["Ga", 0.3333, 0.5, 0.4203], ["Ga", 0.5, 0.8333, 0.4203], ["Ga", 0.5, 0.3333, 0.4203], ["Ga", 0.6667, 0.6667, 0.4203], ["Ga", 0.8333, 1.0, 0.4203], ["Ga", 0.6667, 0.1667, 0.4203], ["Ga", 0.8333, 0.5, 0.4203], ["Ga", 0.0, 0.8333, 0.4203], ["Ga", 1.0, 0.3333, 0.4203], ["N", 0.0, 0.5, 0.407], ["N", 0.1667, 0.8333, 0.407], ["N", 0.0, 0.0, 0.407], ["N", 0.1667, 0.3333, 0.407], ["N", 0.3333, 0.6667, 0.407], ["N", 0.3333, 0.1667, 0.407], ["N", 0.5, 0.5, 0.407], ["N", 0.6667, 0.8333, 0.407], ["N", 0.5, 0.0, 0.407], ["N", 0.6667, 0.3333, 0.407], ["N", 0.8333, 0.6667, 0.407], ["N", 0.8333, 0.1667, 0.407], ["Ga", 0.0, 0.5, 0.3665], ["Ga", 0.1667, 0.8333, 0.3665], ["Ga", 0.0, 0.0, 0.3665], ["Ga", 0.1667, 0.3333, 0.3665], ["Ga", 0.3333, 0.6667, 0.3665], ["Ga", 0.3333, 0.1667, 0.3665], ["Ga", 0.5, 0.5, 0.3665], ["Ga", 0.6667, 0.8333, 0.3665], ["Ga", 0.5, 0.0, 0.3665], ["Ga", 0.6667, 0.3333, 0.3665], ["Ga", 0.8333, 0.6667, 0.3665], ["Ga", 0.8333, 0.1667, 0.3665], ["N", 0.1667, 0.6667, 0.3532], ["N", 0.3333, 1.0, 0.3532], ["N", 0.1667, 0.1667, 0.3532], ["N", 0.3333, 0.5, 0.3532], ["N", 0.5, 0.8333, 0.3532], ["N", 0.5, 0.3333, 0.3532], ["N", 0.6667, 0.6667, 0.3532], ["N", 0.8333, 1.0, 0.3532], ["N", 0.6667, 0.1667, 0.3532], ["N", 0.8333, 0.5, 0.3532], ["N", 0.0, 0.8333, 0.3532], ["N", 1.0, 0.3333, 0.3532], ["H", 0.3333, 1.0, 0.332], ["H", 0.1667, 0.1667, 0.332], ["H", 0.3333, 0.5, 0.332], ["H", 0.5, 0.8333, 0.332], ["H", 0.6667, 0.6667, 0.332], ["H", 0.6667, 0.1667, 0.332], ["H", 0.8333, 0.5, 0.332], ["H", 0.0, 0.8333, 0.332], ["H", 1.0, 0.3333, 0.332], ["Ga", 0.0061, 0.4992, 0.0076], ["Ga", 0.158, 0.8199, 0.9971], ["Ga", 0.0154, 0.0092, 0.9989], ["Ga", 0.1634, 0.3474, 0.9973], ["Ga", 0.3474, 0.6757, 1.0], ["Ga", 0.3374, 0.1681, 0.0076], ["Ga", 0.4874, 0.4828, 0.9998], ["Ga", 0.6873, 0.8213, 0.9964], ["Ga", 0.4965, 0.0054, 0.9993], ["Ga", 0.6833, 0.3413, 0.9998], ["Ga", 0.8301, 0.6783, 0.9999], ["Ga", 0.8294, 0.1543, 0.0008], ["N", 0.1761, 0.6671, 0.0142], ["N", 0.3239, 0.9919, 0.0139], ["N", 0.1738, 0.1808, 0.0131], ["N", 0.3322, 0.5023, 0.0134], ["N", 0.5172, 0.8445, 0.0111], ["N", 0.5107, 0.3298, 0.0147], ["N", 0.6529, 0.6505, 0.0152], ["N", 0.8417, 0.9932, 0.013], ["N", 0.6682, 0.1678, 0.0128], ["N", 0.843, 0.5132, 0.0138], ["N", 0.0047, 0.8383, 0.0131], ["N", 0.992, 0.325, 0.0151], ["Ga", 0.1701, 0.6691, 0.0546], ["Ga", 0.3318, 0.9967, 0.0543], ["Ga", 0.1651, 0.1685, 0.0541], ["Ga", 0.3332, 0.5004, 0.0535], ["Ga", 0.5042, 0.8354, 0.0524], ["Ga", 0.5033, 0.3354, 0.0549], ["Ga", 0.6644, 0.6653, 0.0543], ["Ga", 0.8336, 0.9975, 0.0533], ["Ga", 0.6666, 0.1667, 0.0534], ["Ga", 0.833, 0.5023, 0.0545], ["Ga", 0.001, 0.8343, 0.0533], ["Ga", 0.9992, 0.3304, 0.055], ["N", 0.0, 0.5, 0.0671], ["N", 0.1667, 0.8333, 0.0671], ["N", 0.0, 0.0, 0.0671], ["N", 0.1667, 0.3333, 0.0671], ["N", 0.3333, 0.6667, 0.0671], ["N", 0.3333, 0.1667, 0.0671], ["N", 0.5, 0.5, 0.0671], ["N", 0.6667, 0.8333, 0.0671], ["N", 0.5, 0.0, 0.0671], ["N", 0.6667, 0.3333, 0.0671], ["N", 0.8333, 0.6667, 0.0671], ["N", 0.8333, 0.1667, 0.0671], ["Ga", 0.0, 0.5, 0.1077], ["Ga", 0.1667, 0.8333, 0.1077], ["Ga", 0.0, 0.0, 0.1077], ["Ga", 0.1667, 0.3333, 0.1077], ["Ga", 0.3333, 0.6667, 0.1077], ["Ga", 0.3333, 0.1667, 0.1077], ["Ga", 0.5, 0.5, 0.1077], ["Ga", 0.6667, 0.8333, 0.1077], ["Ga", 0.5, 0.0, 0.1077], ["Ga", 0.6667, 0.3333, 0.1077], ["Ga", 0.8333, 0.6667, 0.1077], ["Ga", 0.8333, 0.1667, 0.1077], ["N", 0.1667, 0.6667, 0.121], ["N", 0.3333, 1.0, 0.121], ["N", 0.1667, 0.1667, 0.121], ["N", 0.3333, 0.5, 0.121], ["N", 0.5, 0.8333, 0.121], ["N", 0.5, 0.3333, 0.121], ["N", 0.6667, 0.6667, 0.121], ["N", 0.8333, 1.0, 0.121], ["N", 0.6667, 0.1667, 0.121], ["N", 0.8333, 0.5, 0.121], ["N", 0.0, 0.8333, 0.121], ["N", 1.0, 0.3333, 0.121], ["Ga", 0.1667, 0.6667, 0.1616], ["Ga", 0.3333, 1.0, 0.1616], ["Ga", 0.1667, 0.1667, 0.1616], ["Ga", 0.3333, 0.5, 0.1616], ["Ga", 0.5, 0.8333, 0.1616], ["Ga", 0.5, 0.3333, 0.1616], ["Ga", 0.6667, 0.6667, 0.1616], ["Ga", 0.8333, 1.0, 0.1616], ["Ga", 0.6667, 0.1667, 0.1616], ["Ga", 0.8333, 0.5, 0.1616], ["Ga", 0.0, 0.8333, 0.1616], ["Ga", 1.0, 0.3333, 0.1616], ["N", 0.0, 0.5, 0.1749], ["N", 0.1667, 0.8333, 0.1749], ["N", 0.0, 0.0, 0.1749], ["N", 0.1667, 0.3333, 0.1749], ["N", 0.3333, 0.6667, 0.1749], ["N", 0.3333, 0.1667, 0.1749], ["N", 0.5, 0.5, 0.1749], ["N", 0.6667, 0.8333, 0.1749], ["N", 0.5, 0.0, 0.1749], ["N", 0.6667, 0.3333, 0.1749], ["N", 0.8333, 0.6667, 0.1749], ["N", 0.8333, 0.1667, 0.1749], ["Ga", 0.0, 0.5, 0.2155], ["Ga", 0.1667, 0.8333, 0.2155], ["Ga", 0.0, 0.0, 0.2155], ["Ga", 0.1667, 0.3333, 0.2155], ["Ga", 0.3333, 0.6667, 0.2155], ["Ga", 0.3333, 0.1667, 0.2155], ["Ga", 0.5, 0.5, 0.2155], ["Ga", 0.6667, 0.8333, 0.2155], ["Ga", 0.5, 0.0, 0.2155], ["Ga", 0.6667, 0.3333, 0.2155], ["Ga", 0.8333, 0.6667, 0.2155], ["Ga", 0.8333, 0.1667, 0.2155], ["N", 0.1667, 0.6667, 0.2287], ["N", 0.3333, 1.0, 0.2287], ["N", 0.1667, 0.1667, 0.2287], ["N", 0.3333, 0.5, 0.2287], ["N", 0.5, 0.8333, 0.2287], ["N", 0.5, 0.3333, 0.2287], ["N", 0.6667, 0.6667, 0.2287], ["N", 0.8333, 1.0, 0.2287], ["N", 0.6667, 0.1667, 0.2287], ["N", 0.8333, 0.5, 0.2287], ["N", 0.0, 0.8333, 0.2287], ["N", 1.0, 0.3333, 0.2287], ["H", 0.3333, 1.0, 0.2499], ["H", 0.1667, 0.1667, 0.2499], ["H", 0.3333, 0.5, 0.2499], ["H", 0.5, 0.8333, 0.2499], ["H", 0.6667, 0.6667, 0.2499], ["H", 0.6667, 0.1667, 0.2499], ["H", 0.8333, 0.5, 0.2499], ["H", 0.0, 0.8333, 0.2499], ["H", 1.0, 0.3333, 0.2499], ["Sm", 0.1462, 0.5798, 0.7788], ["O", 0.0728, 0.8601, 0.6715], ["Sr", 0.7927, 0.9176, 0.776], ["O", 0.8116, 0.8865, 0.671], ["O", 0.5497, 0.5819, 0.91], ["Sm", 0.826, 0.2507, 0.7611], ["Sm", 0.1873, 0.7309, 0.8669], ["O", 0.382, 0.7043, 0.9622], ["O", 0.9159, 0.3221, 0.9127], ["O", 0.8728, 0.7249, 0.6205], ["O", 0.6787, 0.2288, 0.8561], ["O", 0.0837, 0.0543, 0.961], ["Sm", 0.4087, 0.67, 0.8266], ["O", 0.3164, 0.5212, 0.7906], ["O", 0.4506, 0.5177, 0.6729], ["Sm", 0.9994, 0.189, 0.9371], ["Sm", 0.897, 0.0793, 0.7044], ["O", 0.2537, 0.8308, 0.7822], ["O", 0.4442, 0.8331, 0.7313], ["O", 0.0834, 0.8518, 0.851], ["O", 0.4547, 0.0424, 0.9635], ["O", 0.7763, 0.1777, 0.6738], ["Sm", 0.9812, 0.8376, 0.9382], ["Sm", 0.224, 0.0669, 0.6993], ["N", 0.7096, 0.5371, 0.8566], ["Sm", 0.3348, 0.3118, 0.6443], ["O", 0.605, 0.7787, 0.6183], ["Sm", 0.3877, 0.2364, 0.7632], ["O", 0.3603, 0.3715, 0.7301], ["N", 0.9185, 0.1008, 0.6148], ["O", 0.4474, 0.2352, 0.6757], ["Sm", 0.6585, 0.5183, 0.9436], ["Sm", 0.2764, 0.9978, 0.8183], ["Sm", 0.6884, 0.9894, 0.6405], ["O", 0.0228, 0.213, 0.8495], ["Sm", 0.327, 0.1891, 0.9381], ["O", 0.3957, 0.9032, 0.849], ["Sm", 0.5883, 0.3311, 0.8215], ["N", 0.2233, 0.2801, 0.9075], ["N", 0.0091, 0.9751, 0.7271], ["Sm", 0.4642, 0.6264, 0.752], ["N", 0.2382, 0.7592, 0.6164], ["Sm", 0.5471, 0.0186, 0.7021], ["N", 0.308, 0.4687, 0.8522], ["N", 0.7792, 0.7461, 0.9663], ["Sm", 0.3426, 0.5186, 0.9374], ["O", 0.8967, 0.7583, 0.7903], ["O", 0.5427, 0.2904, 0.9109], ["Sm", 0.1936, 0.3989, 0.7063], ["Sm", 0.2189, 0.7317, 0.7112], ["Sm", 0.0045, 0.3138, 0.643], ["N", 0.5593, 0.0771, 0.6201], ["Sm", 0.4373, 0.403, 0.8761], ["O", 0.5117, 0.8718, 0.6692], ["Sm", 0.3468, 0.9731, 0.6409], ["O", 0.9244, 0.9327, 0.9002], ["O", 0.7522, 0.1075, 0.8011], ["N", 0.6703, 0.6432, 0.7329], ["O", 0.9771, 0.4991, 0.861], ["N", 0.1178, 0.7572, 0.9598], ["Sm", 0.8797, 0.7612, 0.7041], ["O", 0.8687, 0.6072, 0.9174], ["Sm", 0.1197, 0.0651, 0.8748], ["Sm", 0.7814, 0.4201, 0.8861], ["Sm", 0.5579, 0.4427, 0.7027], ["O", 0.7463, 0.3856, 0.963], ["Sm", 0.6734, 0.6548, 0.6459], ["O", 0.814, 0.1112, 0.964], ["Sm", 0.8909, 0.3039, 0.8277], ["O", 0.5201, 0.9705, 0.907], ["O", 0.2097, 0.3976, 0.6205], ["N", 0.916, 0.4387, 0.6209], ["Sm", 0.4841, 0.9522, 0.7704], ["O", 0.327, 0.0408, 0.7392], ["N", 0.1196, 0.3947, 0.9616], ["O", 0.3282, 0.9396, 0.6877], ["O", 0.7178, 0.0463, 0.7398], ["O", 0.2006, 0.6167, 0.9089], ["N", 0.3575, 0.1925, 0.8503], ["Sm", 0.4575, 0.0928, 0.8801], ["Sr", 0.3546, 0.651, 0.6468], ["Sm", 0.1988, 0.3062, 0.8128], ["N", 0.7802, 0.5415, 0.6761], ["Sm", 0.0153, 0.5247, 0.941], ["O", 0.6187, 0.7764, 0.8515], ["Sm", 0.765, 0.5549, 0.7629], ["O", 0.8273, 0.445, 0.803], ["N", 0.1104, 0.1945, 0.6748], ["Sm", 0.0966, 0.8976, 0.7618], ["Sr", 0.6502, 0.9947, 0.8456], ["O", 0.2454, 0.9924, 0.9069], ["N", 0.9949, 0.6539, 0.734], ["O", 0.026, 0.3456, 0.7911], ["O", 0.1842, 0.6458, 0.8257], ["Sm", 0.0142, 0.987, 0.6422], ["Sm", 0.7267, 0.7297, 0.8824], ["O", 0.5446, 0.7975, 0.7873], ["Sm", 0.8926, 0.4472, 0.704], ["N", 0.4339, 0.4029, 0.9631], ["Sm", 0.339, 0.8488, 0.9362], ["O", 0.5501, 0.4353, 0.7865], ["Sr", 0.6701, 0.1649, 0.9375], ["N", 0.2447, 0.096, 0.6214], ["O", 0.5376, 0.4637, 0.6192], ["N", 0.1154, 0.5383, 0.6784], ["N", 0.1949, 0.1125, 0.7904], ["O", 0.9754, 0.2983, 0.725], ["Sm", 0.0127, 0.6483, 0.6439], ["O", 0.4837, 0.1359, 0.7951], ["Sm", 0.9086, 0.648, 0.8284], ["Sm", 0.1199, 0.3993, 0.8795], ["Sr", 0.6709, 0.3149, 0.6433], ["O", 0.2426, 0.5706, 0.738], ["O", 0.7114, 0.3485, 0.7375]]}, "definitions": "The barrier for holes is the channel's valence edge less the insulator's, and that for electrons is the insulator's conduction edge less the channel's. By our own rule, the glass's valence edge passes over one filled level for every 20 anions, which in oxides usually puts it 0.2 to 0.7 eV under the highest, and with nitrogen can put it further. Its conduction edge passes over up to as many empty levels that are spread over fewer than ten atoms.", "notes_on_the_results": {"caveats": ["Half or more of this design's stacks partly crystallised, so its mean barriers aren't those of a wholly amorphous insulator."]}, "run_times": ["r²SCAN and HSE06 on the channel's crystal in our DFT code (4 atoms): 11 s on 16 vCPUs (Intel Xeon).", "melt, quench and vibrations of the glass with PET-MAD, 6 runs (95 atoms): 736 to 1,253 s each on 4 vCPUs (AMD EPYC, Intel Xeon).", "r²SCAN relaxation of the glass in our DFT code, 6 runs (95 atoms): 220 to 1,102 s each on 16 vCPUs (Intel Xeon).", "levels of the glass in our DFT code, once with HSE06 and twice with dielectric-dependent PBE0, 6 runs (95 atoms): 333 to 635 s each on 16 vCPUs (Intel Xeon).", "melt and quench of the insulator on the channel with PET-MAD, 10 runs (282 atoms): 790 to 1,438 s each on 16 vCPUs (AMD EPYC, Intel Xeon).", "r²SCAN relaxation of the stack in our DFT code, 10 runs (372 atoms): 877 to 1,433 s each on 16 vCPUs (Intel Xeon)."]}